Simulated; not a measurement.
{"formula": "Sc5Co4Ag", "space_group": "P4/mmm", "property": "electric field gradients and quadrupole couplings", "method": {"name": "r²SCAN", "program": "dft", "known_error": "In our tests on 74 crystals, none a known magnet or with a U, 83 quadrupole couplings lay typically 10% from the measured ones, but small ones can be far off, and in four salts with nearly degenerate d orbitals Fe's Mössbauer splittings were mostly 1.6 to 3 times too large."}, "notes": ["The gradients are for atoms at rest. Vzz is the tensor's principal value of largest size. A coupling is the size of eQVzz/h, for the isotope's tabulated quadrupole moment Q (Stone, IAEA, INDC(NDS)-0833, 2021). A site's number counts its element's sites in the structure's order.", "The gradients are those of the magnetic state, whose order, uneven filling of the orbitals or slight distortion can give a site a gradient or an asymmetry that the structure's symmetry forbids. Where it makes a site's atoms differ, the largest is given. An NQR line leaves out the hyperfine field of that order, which would split it.", "The remaining notes are on the crystal's structure and ground state.", "r²SCAN puts the magnetic metals Cr, Fe and Co too low in energy beside many of their compounds, so one that has been made can seem unstable, most of all where that element is among its competing phases.", "r²SCAN can give a metal moments that are too large, or that the real one lacks, and can choose the wrong order."], "caution": "Some of these results are doubtful; see the notes after them.", "structure": {"cell": {"a": 3.161, "c": 16.45}, "sites": [["Sc", "1a", 0, 0, 0], ["Sc", "2g", 0, 0, 0.1895], ["Sc", "2g", 0, 0, 0.3783], ["Co", "2h", 0.5, 0.5, 0.0956], ["Co", "2h", 0.5, 0.5, 0.2888], ["Ag", "1d", 0.5, 0.5, 0.5]], "relaxed_in": "r²SCAN", "starting_structure": "a calculated one from the Open Quantum Materials Database"}, "values": {"sites": {"Sc1": {"Vzz_1e21_V_per_m2": 0.06, "asymmetry": 0.0, "Vzz_axis": "along c", "isotope": "45Sc", "quadrupole_coupling_size_MHz": 0.334, "highest_NQR_line_MHz": 0.072}, "Sc2": {"Vzz_1e21_V_per_m2": -0.09, "asymmetry": 0.0, "Vzz_axis": "along c", "isotope": "45Sc", "quadrupole_coupling_size_MHz": 0.49, "highest_NQR_line_MHz": 0.105}, "Sc3": {"Vzz_1e21_V_per_m2": 0.62, "asymmetry": 0.0, "Vzz_axis": "along c", "isotope": "45Sc", "quadrupole_coupling_size_MHz": 3.29, "highest_NQR_line_MHz": 0.706}, "Co1": {"Vzz_1e21_V_per_m2": null}, "Co2": {"Vzz_1e21_V_per_m2": 0.54, "asymmetry": 0.0, "isotope": "59Co", "quadrupole_coupling_size_MHz": 5.43, "highest_NQR_line_MHz": 1.16}, "Ag": {"Vzz_1e21_V_per_m2": -6.61, "asymmetry": 0.0}}}, "ground_state": {"method": "r²SCAN", "program": "dft", "energy_above_hull_meV_per_atom": 2, "magnetic_order": "antiferromagnetic"}, "notes_on_the_results": {"notes": ["In 10²¹ V/m², Vzz comes out as +0.07 (asymmetry 0.00) at Co1. That isn't given as a value, since it changes much with the k-points.", "At Sc1, a coarser mesh of k-points changes the gradient by 13%.", "At Sc2, a coarser mesh of k-points changes the gradient by 18%.", "At Co2 and Ag, a coarser mesh of k-points may change the gradient by up to a quarter, or by 0.04 × 10²¹ V/m² where it is small."]}, "run_times": {"this_property": ["r²SCAN single point with electric field gradients, 2 runs (20 atoms, spin-polarised): 40 s (256 k-points) and 80 s (578 k-points) on 16 vCPUs (AMD EPYC)."]}}